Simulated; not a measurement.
{"formula": "LaMg2TaN4", "space_group": "Pmn2_1", "property": "phonon spectrum", "method": {"name": "harmonic phonons by finite displacements in r²SCAN", "program": "The DFT code for the forces and phonopy 4.13 for the interpolation, with our own scripts for the force constants and sums", "known_error": "In our tests of r²SCAN on insulators without moments, the highest optical frequency at Γ, without any longitudinal shift, was typically 1.3% from the measured one (91 crystals) and the entropy at 298 K 1.2% (62), with nine in ten within about 6 and 4%, but one soft polar mode was 30% too low."}, "notes": ["The force constants are from frozen waves at 8 distinct wavevectors, on a superlattice that is at least 10 Å across.", "The LO–TO splitting is from Born charges and ε∞ found by perturbation theory with r²SCAN.", "The optical frequencies at Γ are without the shift of the longitudinal modes.", "The sums over the modes are given whether or not the crystal survives to each temperature, and leave out anharmonicity and thermal expansion.", "An instability between the calculated wavevectors could be missed, as could a weak one to a uniform strain.", "The Debye temperature is that of a Debye spectrum with the same mean frequency, and can lie far from the usual one, which rests on the sound waves.", "The dispersion's lines are in the reciprocal axes of the conventional cell, and run from Γ up to the wave that doubles the primitive cell. A point with * is interpolated, which is least sure for the lowest branches, and can make a real mode imaginary. At ζ = 0 the longitudinal modes have their shift for that direction.", "Wavevectors q are in the reciprocal axes of the conventional cell.", "The values leave out spin–orbit coupling.", "The remaining notes are on the crystal's structure and ground state.", "The gap in r²SCAN is typically 20 to 30% too narrow, by our tests."], "values": {"has_imaginary_modes": false, "highest_frequency_cm-1": 844, "optical_frequencies_at_gamma_cm-1": [82, 100, 104, 131, 136, 150, 157, 162, 176, 192, 250, 254, 269, 272, 273, 299, 308, 309, 312, 328, 329, 347, 372, 377, 384, 387, 404, 408, 410, 469, 472, 481, 498, 502, 503, 514, 514, 626, 650, 659, 659, 695, 700, 823, 840], "highest_longitudinal_frequency_at_gamma_cm-1": 844, "frequencies_at_zone_boundary_cm-1": {"q = (1/2, 1/2, 0)": [53, 53, 85, 85, 113, 113, 127, 127, 147, 147, 164, 164, 230, 230, 250, 250, 274, 274, 291, 291, 311, 311, 330, 330, 355, 355, 376, 376, 412, 412, 437, 437, 455, 455, 485, 485, 499, 499, 533, 533, 644, 644, 665, 665, 743, 743, 833, 833], "q = (0, 1/2, 0)": [55, 63, 69, 76, 76, 108, 120, 129, 143, 161, 162, 165, 215, 225, 231, 258, 259, 281, 303, 306, 318, 320, 324, 325, 353, 358, 359, 367, 404, 406, 414, 428, 462, 484, 486, 498, 502, 505, 513, 569, 645, 658, 662, 674, 693, 739, 828, 839], "q = (0, 0, 1/2)": [64, 64, 74, 74, 91, 91, 127, 127, 145, 145, 160, 160, 216, 216, 232, 232, 246, 246, 310, 310, 315, 315, 323, 323, 376, 376, 381, 381, 407, 407, 422, 422, 461, 461, 507, 507, 521, 521, 525, 525, 641, 641, 677, 677, 721, 721, 838, 838], "q = (1/2, 0, 1/2)": [67, 67, 84, 84, 114, 114, 128, 128, 133, 133, 157, 157, 212, 212, 247, 247, 267, 267, 285, 285, 311, 311, 344, 344, 349, 349, 393, 393, 407, 407, 446, 446, 453, 453, 497, 497, 505, 505, 537, 537, 635, 635, 675, 675, 738, 738, 838, 838], "q = (1/2, 0, 0)": [69, 69, 70, 70, 117, 117, 129, 129, 142, 142, 161, 161, 244, 244, 264, 264, 271, 271, 295, 295, 304, 304, 329, 329, 362, 362, 395, 395, 396, 396, 450, 450, 456, 456, 491, 491, 504, 504, 511, 511, 637, 637, 659, 659, 767, 767, 835, 835], "q = (1/2, 1/2, 1/2)": [75, 75, 92, 92, 117, 117, 129, 129, 136, 136, 154, 154, 195, 195, 229, 229, 271, 271, 284, 284, 320, 320, 343, 343, 348, 348, 375, 375, 402, 402, 442, 442, 458, 458, 496, 496, 515, 515, 521, 521, 661, 661, 688, 688, 714, 714, 841, 841], "q = (0, 1/2, 1/2)": [81, 81, 82, 82, 99, 99, 129, 129, 145, 145, 155, 155, 206, 206, 222, 222, 228, 228, 318, 318, 324, 324, 328, 328, 351, 351, 367, 367, 412, 412, 417, 417, 465, 465, 495, 495, 527, 527, 544, 544, 657, 657, 677, 677, 709, 709, 840, 840]}, "dispersion_cm-1": {"(ζ, 0, 0)": {"ζ = 0": [0, 0, 0, 82, 100, 104, 131, 136, 150, 157, 170, 176, 192, 250, 254, 269, 272, 281, 299, 308, 309, 312, 329, 334, 347, 372, 377, 384, 387, 404, 408, 430, 472, 481, 485, 498, 503, 514, 514, 515, 626, 650, 659, 695, 700, 803, 823, 840], "ζ = 1/4*": [35, 37, 64, 92, 95, 110, 126, 133, 145, 154, 164, 173, 210, 256, 256, 266, 272, 280, 294, 297, 305, 316, 324, 334, 352, 369, 389, 389, 391, 404, 419, 434, 470, 476, 487, 496, 503, 509, 510, 515, 628, 652, 652, 671, 733, 792, 829, 839], "ζ = 1/2": [69, 69, 70, 70, 117, 117, 129, 129, 142, 142, 161, 161, 244, 244, 264, 264, 271, 271, 295, 295, 304, 304, 329, 329, 362, 362, 395, 395, 396, 396, 450, 450, 456, 456, 491, 491, 504, 504, 511, 511, 637, 637, 659, 659, 767, 767, 835, 835]}, "(0, ζ, 0)": {"ζ = 0": [0, 0, 0, 82, 100, 104, 131, 138, 150, 162, 170, 176, 192, 250, 254, 271, 272, 273, 299, 308, 309, 312, 328, 330, 347, 373, 377, 384, 387, 408, 410, 421, 469, 472, 481, 502, 503, 509, 514, 571, 626, 650, 659, 683, 695, 754, 823, 844], "ζ = 1/4*": [37, 40, 60, 80, 92, 107, 125, 135, 143, 154, 166, 171, 198, 244, 244, 256, 274, 277, 304, 308, 313, 320, 327, 327, 343, 361, 371, 374, 400, 404, 413, 428, 463, 476, 486, 504, 504, 508, 508, 569, 638, 653, 661, 678, 694, 746, 826, 841], "ζ = 1/2": [55, 63, 69, 76, 76, 108, 120, 129, 143, 161, 162, 165, 215, 225, 231, 258, 259, 281, 303, 306, 318, 320, 324, 325, 353, 358, 359, 367, 404, 406, 414, 428, 462, 484, 486, 498, 502, 505, 513, 569, 645, 658, 662, 674, 693, 739, 828, 839]}, "(0, 0, ζ)": {"ζ = 0": [0, 0, 0, 82, 100, 104, 133, 136, 157, 162, 171, 176, 192, 250, 254, 269, 272, 273, 299, 308, 309, 312, 328, 329, 372, 377, 378, 384, 387, 404, 410, 412, 469, 481, 498, 502, 503, 507, 514, 521, 626, 659, 659, 695, 700, 761, 823, 840], "ζ = 1/4*": [37, 48, 75, 81, 88, 100, 123, 124, 156, 158, 159, 164, 196, 243, 245, 252, 253, 263, 306, 311, 314, 318, 319, 325, 372, 379, 379, 384, 393, 412, 415, 416, 462, 470, 500, 513, 514, 515, 516, 519, 628, 657, 664, 689, 702, 747, 830, 840], "ζ = 1/2": [64, 64, 74, 74, 91, 91, 127, 127, 145, 145, 160, 160, 216, 216, 232, 232, 246, 246, 310, 310, 315, 315, 323, 323, 376, 376, 381, 381, 407, 407, 422, 422, 461, 461, 507, 507, 521, 521, 525, 525, 641, 641, 677, 677, 721, 721, 838, 838]}}, "density_of_states": {"bin_width_cm-1": 50, "percent_of_modes": [1, 9, 10, 6, 7, 7, 12, 8, 8, 7, 9, 0, 3, 6, 3, 1, 4]}, "mean_frequency_cm-1": 367, "mean_frequency_by_element_cm-1": {"La": 128, "Mg": 310, "Ta": 186, "N": 500}, "debye_temperature_of_the_mean_frequency_K": 703, "widest_gap_cm-1": 55, "branch_groups": [{"branches": 12, "range_cm-1": [0, 176], "kinetic_energy_percent": {"La": 44, "Ta": 40}}, {"branches": 28, "range_cm-1": [192, 571], "kinetic_energy_percent": {"N": 55, "Mg": 40}}, {"branches": 6, "range_cm-1": [626, 803], "kinetic_energy_percent": {"N": 92}}, {"branches": 2, "range_cm-1": [823, 844], "kinetic_energy_percent": {"N": 98}}], "zero_point_energy_meV_per_atom": 68.2, "vibrational_free_energy_meV_per_atom": {"50 K": 68, "100 K": 66, "200 K": 57, "298 K": 40, "600 K": -46, "1000 K": -216}, "vibrational_entropy_J_per_K_mol_atoms": {"50 K": 1.6, "100 K": 5.1, "200 K": 12.8, "298 K": 19.6, "600 K": 34.4, "1000 K": 46.5}, "isochoric_heat_capacity_J_per_K_mol_atoms": {"50 K": 3.1, "100 K": 7.6, "200 K": 14.8, "298 K": 18.8, "600 K": 23.0, "1000 K": 24.2}, "isochoric_specific_heat_at_298_K_J_per_g_K": 0.355, "mean_on_site_force_constant_N_per_m": {"La": 188, "Mg": 151, "Ta": 633, "N": 234}, "rms_displacement_along_one_axis_at_298_K_Å": {"La": 0.084, "Mg": 0.082, "Ta": 0.065, "N": 0.085}, "rms_displacement_along_one_axis_at_0_K_Å": {"La": 0.035, "Mg": 0.051, "Ta": 0.028, "N": 0.056}, "rms_displacement_by_axis_at_298_K_Å": {"La": {"a": 0.073, "b": 0.093, "c": 0.085}, "Mg": {"a": 0.082, "b": 0.079, "c": 0.084}, "Ta": {"a": 0.059, "b": 0.066, "c": 0.069}, "N": {"a": 0.081, "b": 0.086, "c": 0.089}}}, "structure": {"cell": {"a": 7.399, "b": 5.925, "c": 5.478}, "sites": [["La", "2a", 0, 0.1785, 0], ["Mg", "4b", 0.2493, 0.3316, 0.4849], ["Ta", "2a", 0, 0.8061, 0.4801], ["N", "2a", 0, 0.1348, 0.5342], ["N", "2a", 0, 0.7853, 0.1264], ["N", "4b", 0.2159, 0.6612, 0.6066]], "relaxed_in": "r²SCAN", "starting_structure": "a calculated one from the Alexandria database"}, "ground_state": {"method": "r²SCAN", "program": "dft", "energy_above_hull_meV_per_atom": 15, "magnetic_order": "none"}, "notes_on_the_results": {"notes": ["The zone's boundary is listed only where a wave doubles the cell. The softest mode there has 54% of its kinetic energy on La, 30% on Ta and 11% on N."]}, "run_times": {"this_property": ["r²SCAN single point, 29 runs (16 atoms, 64 k-points): 22 to 28 s each on 4 vCPUs (AMD EPYC), summing to 13 min.", "r²SCAN single point, 90 runs (32 atoms, 32 k-points): 10 to 21 s each on 16 vCPUs (AMD EPYC), summing to 23 min.", "r²SCAN DFPT permittivity and Born charges with their ground state (16 atoms, 36 k-points, further k-points of its own for the field's response): 19 s on 16 vCPUs (AMD EPYC).", "phonopy, phonon spectrum and thermal properties from given force constants (16 atoms): 4 s on 4 vCPUs (AMD EPYC).", "phonopy, phonon density of states from given force constants (16 atoms): 3 s on 4 vCPUs (AMD EPYC).", "phonopy, phonon dispersion from given force constants (16 atoms): 2 s on 4 vCPUs (AMD EPYC).", "Together these used 7.1 vCPU-hours."]}}